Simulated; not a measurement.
{"formula": "ZnAuF6", "space_group": "P2_1/c", "property": "band gap and magnetic moments under pressure", "method": {"name": "r²SCAN, from cells of slightly less and more volume with the shape and atoms relaxed, at 0 K", "program": "dft", "known_error": "In our tests of r²SCAN on nine mostly stiff crystals without moments, the gap's dE/d ln V was on average 1.0 eV from the measured one and its dE/dP 7 meV per GPa, though a soft crystal's error per GPa can be many times that, and those tests say nothing of a magnet's slopes."}, "notes": ["The slopes leave out spin–orbit coupling, which can change them.", "The remaining notes are on the crystal's structure and ground state.", "r²SCAN can choose the wrong magnetic order, or give one to a crystal that really has none."], "caution": "Some of these results are doubtful; see the notes after them.", "values": {"gap_slope_with_pressure_meV_per_GPa": 29.6, "gap_slope_with_log_volume_eV": -0.92, "least_direct_gap_slope_with_log_volume_eV": -0.92, "log_moment_slope_with_log_volume": -0.22, "hydrostatic_bulk_modulus_GPa": 31.0}, "structure": {"cell": {"a": 5.245, "b": 5.422, "c": 9.04, "beta": 123.32}, "sites": [["Zn", "2a", 0, 0, 0], ["Au", "2d", 0.5, 0, 0.5], ["F", "4e", 0.0963, 0.2009, 0.4319], ["F", "4e", 0.2749, 0.6915, 0.4404], ["F", "4e", 0.3783, 0.0433, 0.2552]], "relaxed_in": "r²SCAN", "starting_structure": "a calculated one from the Alexandria database"}, "ground_state": {"method": "r²SCAN", "program": "dft", "energy_above_hull_meV_per_atom": 55, "band_gap_eV": 0.81, "band_gap_with_spin_orbit_eV": 0.78, "magnetic_order": "antiferromagnetic"}, "notes_on_the_results": {"notes": ["With 2% less and more volume (steps of 0.02 in ln V), and the shape and atoms relaxed, in the same magnetic order, the pressure changes by +0.66 and −0.58 GPa, which is a bulk modulus of 31.0 GPa. Each 1% of volume changes a by 0.55%, b by 0.16% and c by 0.46%, and the angles too.", "The r²SCAN gap changes by +18 meV when squeezed and by −18 meV when stretched, so dE/d ln V is −0.92 eV and dE/dP is 29.6 meV per GPa.", "The gap stays direct, so the least direct gap has nearly the same slope.", "The integral of the spin density's size, which is 0.13 μB per atom, changes by +0.41% when squeezed and by −0.46% when stretched, so d ln m/d ln V is −0.22.", "A slope of under 1 eV in the volume is within the method's error, so even its sign is unsure.", "The remaining notes are on the crystal's structure and ground state.", "Without a U, the gap in r²SCAN of a compound with moments on an open d shell can be several times too narrow."]}, "run_times": {"this_property": ["r²SCAN relaxation in a fixed cell, 9 runs (32 atoms, 96 k-points, spin-polarised): from 43 s (2 steps) to 1.8 min (6 steps) on 16 vCPUs (AMD EPYC), summing to 11 min.", "r²SCAN single point with band energies, 3 runs (32 atoms, 96 k-points, bands at 44 k-points, spin-polarised): 41 to 43 s each on 16 vCPUs (AMD EPYC), summing to 2.1 min.", "Together these used 3.6 vCPU-hours."]}}